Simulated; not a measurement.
{"formula": "VPd14Al", "space_group": "P4/mmm", "property": "magnetocrystalline anisotropy and orbital moments", "method": {"name": "r²SCAN with spin–orbit coupling, in the projected form, by second variation, summed by tetrahedra", "program": "dft", "known_error": "On 20 ferromagnetic metals in our tests, given their measured structures and orders, it had the measured easy direction for 16 and the anisotropy constant within a factor of two for 10, but another order can reverse its sign. r²SCAN has no unique form for spins that can tilt. On 60 random magnets with small cells, in the DFT code but with smearing, older PAW data and coarser k-meshes, the spin–orbit part in its multicollinear form, which we trust less, differed from the projected form's by a median of 21%, and had the other sign for 6. In the projected form, second variation came within 10% of self-consistent runs for 56 of the 58 of those that had both."}, "notes": ["The anisotropy is for 0 K, and includes the dipolar energy. We haven't tested the orbital moments against measurements.", "An element's sites are numbered as they come in the structure.", "The remaining notes are on the crystal's structure and ground state.", "r²SCAN can give a metal moments that are too large, or that the real one lacks, and can choose the wrong order."], "values": {"anisotropy_constant_MJ_per_m3": -0.036, "anisotropy_energy_meV_per_magnetic_atom": -0.053, "easy_plane_at_right_angles_to": "c", "direction_is_clear_of_the_k_point_error": false, "orbital_moments_μB": {"spins along c": {"V": 0.004, "Pd1": 0.015, "Pd2": 0.009, "Pd3": 0.012, "Pd4": 0.013, "Pd5": 0.012}, "spins along a": {"V": 0.012, "Pd1": 0.014, "Pd2": 0.006, "Pd3": 0.012, "Pd4": 0.012, "Pd5": 0.011}}}, "structure": {"cell": {"a": 5.5, "c": 7.777}, "sites": [["V", "1a", 0, 0, 0], ["Pd", "1b", 0, 0, 0.5], ["Pd", "1d", 0.5, 0.5, 0.5], ["Pd", "2e", 0, 0.5, 0.5], ["Pd", "2f", 0, 0.5, 0], ["Pd", "8r", 0.2495, 0.2495, 0.2416], ["Al", "1c", 0.5, 0.5, 0]], "relaxed_in": "r²SCAN", "starting_structure": "a calculated one from the Alexandria database"}, "ground_state": {"method": "r²SCAN", "program": "dft", "energy_above_hull_meV_per_atom": 27, "magnetic_order": "ferromagnetic"}, "notes_on_the_results": {"notes": ["Spin–orbit coupling is added to the collinear state by second variation. In r²SCAN the spin moments within atomic spheres are V 1.56, Pd1 0.08, Pd2 −0.09, Pd3 −0.10, Pd4 −0.09, Pd5 −0.07 μB.", "The spins come out lying in the plane at right angles to c. Along c they cost 0.053 meV per magnetic atom more, so K = −0.0362 MJ/m³, to within about 0.0348 from the k-points and how they are summed. K is too near its error, so which direction is easier isn't settled.", "In meV per magnetic atom, the energy along a less that along c is made of +0.0049 from spin–orbit coupling in second variation with smearing, −0.0562 from removing the smearing and −0.0018 from the dipolar fields between the atoms (without a sample's shape). Half the change in each element's spin–orbit energy is V +0.0147, Pd −0.0097, Al −0.0001. That splits what two elements cause together equally between them, and would add up to the first part if second order were exact. The shares leave out what removing the smearing adds, so they are at best a rough guide to which element causes the anisotropy.", "Orbital moments are means over a site's atoms, projected on orthogonalised (Löwdin) atomic orbitals, in second variation, and positive where parallel to the atom's spin.", "The dipolar part is summed over the spin density of the run without spin–orbit coupling. It leaves out each atom's field on itself, taking an atom to be all the points that lie nearest to it.", "In its projected form, r²SCAN sees the spin density only along the direction that is being tested, so a tilt of the spins away from that direction has no exchange field.", "The finest k-mesh has 1,960 points. The directions' energies are summed on it by tetrahedra, which have no smearing but converge more slowly with the k-mesh. The density, the spin and orbital moments and the elements' shares have a Gaussian smearing of 0.1 eV. The PAW data and the cutoff, of 429 eV, are the defaults of the DFT code."]}, "run_times": {"this_property": ["r²SCAN single point (16 atoms, 245 k-points, spin-polarised): 44 s on 8 vCPUs (Intel Xeon).", "NumPy and SciPy, dipolar sum over the spin density: 9 s on 8 vCPUs (Intel Xeon).", "r²SCAN single point with force-theorem magnetic anisotropy, continued from the converged state (16 atoms, 245 k-points, 1,960-point k-mesh for the non-self-consistent bands, spin-polarised): 5.8 min on 8 vCPUs (Intel Xeon).", "Together these used 54 vCPU-minutes."]}}